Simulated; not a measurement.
{"material": "amorphous Ge₂₄Te₄₀Se₃₆", "nominal_atomic_percent": {"Ge": 24.0, "Se": 36.0, "Te": 40.0}, "how_its_cells_were_made": "A learned potential (a NEP) cooled 6 melts of about 100 atoms (starting temperature 1200 K) at 0.7 K/ps, under 0.3 GPa, and another, PET-MAD, annealed them. VASP, in r²SCAN+rVV10 without spin, then relaxed each glass's atoms and volume at 0 K. The melts were cooled under a load, which was chosen to bring six trial glasses near their measured densities. So fast a quench leaves more disorder than a real glass has, and the composition may really crystallise or unmix.", "cell": "Number 5 of 6. One cell's values scatter about the glass's.", "atoms_in_the_cell": {"Ge": 24, "Se": 36, "Te": 40}, "structure": {"method": "A learned potential's quench, last relaxed in r²SCAN+rVV10 by our DFT code.", "cubic_cell_side_angstrom": 14.998, "positions_angstrom": {"Ge": [[4.75, 1.6, 12.42], [12.48, 9.46, 4.6], [9.17, 7.12, 13.42], [4.76, 5.72, 9.85], [1.87, 12.92, 0.61], [11.58, 11.88, 11.79], [4.86, 13.35, 13.97], [6.16, 12.84, 6.94], [3.16, 10.77, 7.66], [13.63, 2.36, 12.66], [11.22, 2.63, 0.4], [13.46, 5.28, 10.0], [4.3, 10.24, 0.92], [10.17, 0.25, 9.34], [8.71, 0.75, 2.95], [13.68, 14.73, 10.09], [11.01, 12.62, 3.46], [10.34, 8.65, 10.37], [4.81, 12.93, 10.47], [8.83, 0.49, 6.54], [14.6, 13.61, 3.17], [9.28, 5.92, 1.65], [11.8, 6.8, 7.06], [12.23, 8.19, 11.91]], "Se": [[14.79, 3.5, 10.89], [11.26, 2.69, 12.97], [14.22, 7.34, 10.97], [9.64, 10.88, 10.87], [9.23, 1.33, 0.7], [14.19, 9.31, 6.21], [10.14, 13.74, 7.47], [6.83, 12.8, 9.21], [11.51, 11.51, 1.45], [9.92, 1.69, 4.77], [14.55, 13.29, 0.76], [6.6, 14.96, 5.92], [0.48, 14.54, 8.51], [11.04, 8.84, 8.09], [12.2, 1.48, 9.48], [5.34, 12.39, 1.08], [8.76, 13.35, 3.21], [2.97, 11.54, 9.98], [14.45, 0.13, 12.29], [5.84, 11.93, 12.38], [3.01, 14.13, 2.37], [10.76, 10.98, 5.18], [3.74, 7.91, 9.91], [3.86, 12.91, 6.6], [13.11, 1.36, 1.02], [12.66, 12.62, 9.76], [2.55, 13.74, 13.51], [8.14, 5.36, 14.63], [6.08, 0.36, 14.02], [2.97, 2.7, 13.18], [11.65, 7.2, 4.68], [11.46, 6.48, 13.36], [3.8, 0.08, 10.75], [12.53, 14.38, 4.03], [8.63, 1.87, 8.47], [1.96, 10.53, 0.56]], "Te": [[8.05, 7.47, 11.09], [5.37, 5.33, 12.35], [4.59, 2.14, 8.05], [6.06, 3.88, 6.43], [2.05, 8.65, 3.33], [14.48, 7.02, 2.15], [9.55, 8.47, 2.06], [7.07, 5.41, 8.53], [6.82, 3.09, 11.71], [5.11, 8.51, 14.06], [4.72, 9.6, 3.39], [10.85, 13.85, 13.29], [1.29, 12.4, 4.74], [0.19, 4.74, 3.58], [4.83, 7.21, 6.5], [1.12, 0.84, 2.95], [10.85, 5.1, 10.15], [6.1, 1.09, 3.03], [0.29, 1.8, 7.2], [2.49, 3.94, 2.2], [13.08, 10.28, 13.16], [5.59, 2.97, 1.09], [3.32, 6.19, 0.76], [5.74, 9.54, 7.93], [8.91, 14.52, 11.51], [2.91, 8.03, 12.38], [14.18, 5.72, 7.53], [8.22, 4.82, 3.7], [2.44, 1.49, 5.63], [13.59, 10.32, 2.39], [8.78, 9.39, 14.58], [10.36, 4.68, 7.48], [2.24, 7.5, 5.88], [11.63, 4.82, 1.7], [0.78, 6.64, 14.65], [14.71, 3.01, 14.92], [7.32, 10.75, 5.97], [2.9, 4.06, 9.02], [14.57, 11.78, 6.75], [5.55, 5.08, 2.94]]}}, "density": {"method": "The volume that VASP's r²SCAN+rVV10 gave after the learned potential's quench.", "known_error": "It was about 4% under the measured density in 32 chalcogenide glasses and films.", "g_per_cm3": 4.77}, "thermal_conductivity": {"method": "Calculated by the harmonic theory of Allen and Feldman, in r²SCAN+rVV10 without spin, by our plane-wave PAW DFT code. That relaxed the cell's atoms again at its volume, to 0.003 eV/Å, and found its force constants by perturbation theory, at 300 eV and Γ. They were interpolated to 4×4×4 wavevectors, with the long-ranged forces of the Born charges. A mode's diffusivity sums its couplings to the others by the heat flux, and we gave that sum's delta function a Gaussian's standard deviation of 0.32 meV, which is four spacings of the lower half of the modes. The modes have Bose–Einstein statistics, and the structure is frozen at every temperature. Anharmonicity, the long free paths of sound waves, any electrons' heat and a film's interfaces are left out.", "known_error": "It usually reads low, and it failed its check on changes. For about 35 chalcogenide glasses and films at room temperature, it gave a median of about 0.75 of the measured value, and 0.6 to 1.15 for eight in ten. Most bulk selenides read about 0.7, as did Ge₂Sb₂Te₅, the best-measured film, while one laboratory's films and two Te-rich glasses mostly read high. It followed the changes among bulk Ge–Ga–Se glasses, but among like tellurides it did worse than assuming none. Other temperatures are unchecked, and many such glasses soften or crystallise below 600 K.", "at_300_k_w_per_m_k": 0.119, "along_x_y_and_z_at_300_k_w_per_m_k": [0.0931, 0.136, 0.127], "by_temperature_w_per_m_k": {"100 K": 0.11, "150 K": 0.115, "200 K": 0.117, "250 K": 0.118, "300 K": 0.119, "400 K": 0.119, "500 K": 0.12, "600 K": 0.12}}, "dielectric_response": {"method": "Perturbation theory in r²SCAN+rVV10 by our DFT code, on one shifted k-point, with the ions' part from the harmonic modes at Γ. One soft mode can dominate that part in a cell.", "known_error": "These weren't checked against measurements, and defect levels in a quenched cell's gap can inflate them. In 99 chalcogenide cells the electronic constant was a median 6% above that of a method in VASP, and the static one 9%. In this cell, the program warned that the k-points may be too few for this response.", "electronic_dielectric_constant": 9.99, "static_dielectric_constant": 16.9, "mean_born_charges_e": {"Ge": 2.41, "Se": -1.55, "Te": -0.05}}, "run_times": ["r²SCAN+rVV10 relaxation, perturbation theory with a field and Allen–Feldman sums in our DFT code (100 atoms): 2,849 s on 16 vCPUs (AMD EPYC)."]}